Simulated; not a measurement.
{"material": "amorphous Si₈₉C₆N₅ at 2.272 g/cm³", "nominal_atomic_percent": {"C": 6.0, "N": 5.0, "Si": 89.0}, "how_its_cells_were_made": "Learned potentials (NEPs) cooled 6 melts of about 100 atoms (starting temperature 2200 to 2600 K) at 4.8 to 21 K/ps, at the stated density. Of several coolings of each, the amorphous one of lowest energy was annealed by the learned potential PET-MAD. The amorphous ones were 1 from NEP89 and 5 from the NEP fitted to PBEsol. VASP, in r²SCAN+rVV10 without spin, then relaxed each glass's atoms at 0 K. Springs hindered gas molecules from forming while it was hot. The density is an input. So fast a quench leaves far more dangling bonds than a real film has, and the composition may really crystallise or unmix.", "cell": "Number 6 of 6. One cell's values scatter about the glass's.", "atoms_in_the_cell": {"C": 6, "N": 6, "Si": 90}, "structure": {"method": "A learned potential's quench, last relaxed in r²SCAN+rVV10 by our DFT code.", "cubic_cell_side_angstrom": 12.518, "positions_angstrom": {"C": [[1.88, 4.07, 2.92], [2.99, 1.92, 4.93], [1.33, 11.88, 5.13], [0.05, 2.24, 4.84], [10.16, 9.44, 6.44], [4.06, 2.12, 2.05]], "N": [[7.93, 2.59, 11.7], [1.73, 2.2, 0.27], [2.3, 10.15, 8.13], [4.61, 4.23, 4.06], [1.24, 1.03, 2.57], [12.03, 3.8, 1.2]], "Si": [[10.99, 10.76, 7.57], [11.26, 4.07, 2.75], [0.32, 12.14, 6.75], [4.5, 7.87, 6.77], [5.95, 3.52, 4.93], [1.76, 7.84, 3.17], [2.98, 0.94, 9.59], [5.55, 1.24, 2.84], [3.71, 9.38, 3.53], [1.41, 1.07, 4.32], [3.76, 4.23, 11.44], [6.88, 1.94, 10.44], [4.78, 5.26, 2.62], [10.26, 0.29, 0.51], [2.02, 5.55, 0.02], [0.06, 8.44, 1.63], [8.82, 2.64, 6.54], [7.48, 2.75, 2.97], [1.22, 3.65, 1.16], [0.84, 8.31, 5.33], [0.44, 7.33, 12.03], [0.02, 3.42, 10.28], [5.4, 3.77, 9.71], [9.85, 5.9, 2.41], [8.56, 11.43, 1.79], [10.75, 1.86, 9.67], [4.53, 0.71, 5.0], [7.32, 10.16, 11.06], [5.55, 8.41, 4.67], [4.66, 10.31, 1.54], [8.64, 11.44, 4.14], [8.01, 5.16, 3.74], [7.0, 9.61, 8.8], [9.86, 5.92, 12.47], [11.14, 3.99, 12.21], [8.9, 1.37, 4.47], [8.41, 6.4, 7.71], [8.99, 9.11, 1.3], [6.25, 12.32, 11.49], [6.42, 6.8, 3.13], [7.83, 4.76, 6.04], [3.36, 3.11, 3.54], [9.65, 2.23, 11.74], [4.22, 2.35, 8.15], [9.8, 12.32, 9.0], [12.11, 0.37, 2.14], [7.14, 7.61, 1.04], [0.52, 4.05, 4.29], [10.84, 7.51, 10.78], [3.7, 10.09, 7.06], [2.62, 11.33, 1.0], [0.29, 11.07, 10.41], [6.96, 10.17, 5.43], [0.56, 10.68, 2.05], [5.68, 8.97, 12.38], [11.93, 9.2, 9.2], [2.55, 5.8, 2.34], [11.07, 1.86, 3.73], [12.23, 4.79, 8.25], [7.82, 1.26, 8.24], [1.63, 8.61, 8.6], [10.7, 6.59, 8.53], [2.45, 2.78, 6.61], [10.47, 9.98, 4.63], [10.83, 3.02, 7.67], [5.34, 11.18, 8.25], [2.54, 1.15, 1.39], [10.57, 11.44, 11.12], [4.31, 11.72, 10.34], [6.3, 12.06, 1.36], [1.59, 11.74, 8.59], [7.56, 5.74, 12.08], [5.59, 7.69, 8.92], [7.19, 3.51, 0.5], [0.12, 1.92, 6.69], [4.85, 3.5, 0.92], [2.19, 8.35, 10.88], [10.52, 8.21, 2.84], [1.35, 4.94, 6.46], [5.69, 0.72, 7.17], [9.55, 9.39, 11.58], [11.5, 8.2, 6.91], [8.36, 8.88, 6.92], [0.32, 10.47, 4.4], [6.89, 5.77, 9.58], [2.09, 2.56, 11.1], [2.28, 7.14, 6.79], [2.45, 10.6, 11.35], [3.16, 11.2, 5.05], [4.38, 7.7, 10.91]]}}, "density": {"method": "It's an input.", "g_per_cm3": 2.27}, "pressure": {"method": "The static pressure at that density, in r²SCAN+rVV10 by our DFT code.", "known_error": "It was within 1.5 GPa of VASP's in 19 films. It depends on the quench, and isn't a prediction of a deposited film's stress.", "gpa": -3.2}, "thermal_conductivity": {"method": "Calculated by the harmonic theory of Allen and Feldman, in r²SCAN+rVV10 without spin, by our plane-wave PAW DFT code. That relaxed the cell's atoms again at its volume, to 0.003 eV/Å, and found its force constants by perturbation theory, at 500 eV and the k-point (¼, ¼, ¼). They were interpolated to 4×4×4 wavevectors. The long-ranged forces of the Born charges are left out in this cell, where the filled and empty levels at that k-point, which may be a defect's, lie within 0.5 eV, and the levels there are smeared by 0.05 eV. A mode's diffusivity sums its couplings to the others by the heat flux, and we gave that sum's delta function a Gaussian's standard deviation of 1.1 meV, which is four spacings of the lower half of the modes. The modes have Bose–Einstein statistics, and the structure is frozen at every temperature. Anharmonicity, the long free paths of sound waves, any electrons' heat and a film's interfaces are left out.", "known_error": "It failed its check, and can read far too low. For 17 films of silicon nitride, silicon and carbon at room temperature, it gave a median 0.7 of the measured value, and 0.4 to 1.0 for eight in ten. It told them apart no better than one constant does. Hydrogenated silicon came out at a third of the measured value, and a bulk diamond-like carbon at under a tenth. Three carbon films read 0.8 to 1.5 at room temperature, and 0.4 to 0.9 at 100 K.", "cautions": ["Some of these results are doubtful; see the notes after them."], "at_300_k_w_per_m_k": 0.729, "along_x_y_and_z_at_300_k_w_per_m_k": [0.758, 0.66, 0.768], "by_temperature_w_per_m_k": {"100 K": 0.429, "150 K": 0.572, "200 K": 0.652, "250 K": 0.699, "300 K": 0.729, "400 K": 0.761, "500 K": 0.777, "600 K": 0.786}, "notes_on_the_results": {"cautions": ["In this cell, halving or doubling the Gaussian changes the value at 300 K by 12%.", "In this cell, halving or doubling the Gaussian changes the value at 100 K by 19%."]}}, "run_times": ["r²SCAN+rVV10 relaxation, perturbation theory and Allen–Feldman sums in our DFT code (102 atoms): 1,455 s on 16 vCPUs (AMD EPYC)."]}